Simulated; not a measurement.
{"formula": "Sr2CuSn6", "space_group": "Amm2", "property": "orbital make-up of the electronic states", "method": {"name": "r²SCAN, with Löwdin's projections of the states", "program": "our DFT code", "known_error": "In our tests on 61 crystals, our DFT code and VASP agreed within 0.05 eV on a centre and 1 point on a share nine times in ten, but another choice of orbitals often changes a share by 10 to 60% of itself, and typically moves a centre by 0.1 eV, or by 0.3 for an early metal's d and 0.7 for a metal's p."}, "notes": ["Our DFT code projects the states on free atoms' orbitals, made orthogonal by Löwdin's method, and our own script averages over energy, so counts and shares are approximate.", "A shell's centre is the mean energy of the middle 80% of its filled states, over all its element's atoms, and its marks are the means around their 10% and 90% points. Its count includes its share of the bonds, so a formally empty shell has one too.", "Energies are from the Fermi level, and states are counted down to −12 eV, or −17 for Sn 5s and Sn 5p. A shell may have gaps between its marks, so its centre is a mean and needn't be a level. Weight in a distant band can pull a mark far out, and the centre too.", "Densities of states are of both spins, and are converged to about 5%, except beside narrow peaks and in dips. Those at the Fermi level are averaged over about 0.1 eV, so beside a steep edge they take in its tail.", "The rest of the states lies in shells that aren't named, such as most elements' outer s, or in no orbital, as between the atoms. Most metals' empty p shells aren't projected on, so their neighbours' counts and shares take in part of that weight.", "The empty d shell of Sr is projected on for the shares, and not for the counts.", "The d shell of Sr is wide enough to take in part of the neighbours' states, so its weight at the Fermi level can be too high.", "These states are calculated without spin–orbit coupling, which would split Sn 5p.", "The remaining notes are on the crystal's structure and ground state.", "r²SCAN puts grey tin, the reference for Sn, about 0.1 eV per atom too far below white tin, the metal (against the real difference in Mehl et al., arXiv:2010.07168). So a metal's formation energy can be about 0.1 eV too high for each Sn atom, as our fit to measured intermetallics also finds, with a wide scatter. That changes its energy above the hull only where elemental Sn is a competing phase."], "values": {"filled_shells": {"Cu 3d": {"electrons_per_atom": 9.7, "centre_eV": -3.51, "lower_mark_eV": -4.1, "upper_mark_eV": -2.6}, "Sn 5s": {"electrons_per_atom": 1.5, "centre_eV": -7.17, "lower_mark_eV": -9.5, "upper_mark_eV": -3.0}, "Sn 5p": {"electrons_per_atom": 2.9, "centre_eV": -2.47, "lower_mark_eV": -6.7, "upper_mark_eV": -0.6}}, "states_at_the_fermi_level_per_eV_per_atom": 0.36, "mean_states_per_eV_per_atom_in_ranges_from_the_fermi_level": {"−1.5 to 0 eV": 0.52, "−0.3 to 0 eV": 0.37, "0 to 0.3 eV": 0.34, "0 to 1.5 eV": 0.35}, "shares_at_the_fermi_level_percent": {"Sn 5p": 64, "Sr 4d": 23, "Sn 5s": 7, "Cu 3d": 2, "the rest": 4}, "states_at_the_fermi_level_per_eV_per_atom_of_its_element": {"Sr 4d": 0.37, "Cu 3d": 0.078, "Sn 5s": 0.038, "Sn 5p": 0.35}}, "structure": {"cell": {"a": 4.578, "b": 4.499, "c": 24.8}, "sites": [["Sr", "2a", 0, 0, 0], ["Sr", "2a", 0, 0, 0.3357], ["Cu", "2b", 0.5, 0, 0.5561], ["Sn", "2a", 0, 0, 0.6115], ["Sn", "2a", 0, 0, 0.7274], ["Sn", "2b", 0.5, 0, 0.1117], ["Sn", "2b", 0.5, 0, 0.2278], ["Sn", "2b", 0.5, 0, 0.4524], ["Sn", "2b", 0.5, 0, 0.882]], "relaxed_in": "r²SCAN", "starting_structure": "a calculated one from the Alexandria database"}, "ground_state": {"method": "r²SCAN", "program": "our DFT code", "energy_above_hull_meV_per_atom": 38, "magnetic_order": "none"}, "notes_on_the_results": {"notes": ["Within 1.5 eV of the Fermi level the density of states, per eV and atom and averaged over about 0.1 eV, is highest (0.70) at the lower end of that range. Within 1.5 eV of the Fermi level it is lowest (0.29) at +0.55 eV."]}, "run_times": {"this_property": ["Our DFT code, r²SCAN single point with density of states, 2 runs (9 atoms, 8×8×8 k-mesh, 3,150-point k-mesh for the density of states): 1.7 to 1.9 min each on 16 vCPUs (AMD EPYC).", "Of these, the runs added for the analysis of the shells (methods run: r²SCAN) used 30 vCPU-minutes.", "Of these, the runs added for the analysis of the Fermi level (methods run: r²SCAN) used 28 vCPU-minutes.", "A calculation may also rest on runs that weren't added for it."]}}